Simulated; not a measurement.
{"formula": "KSrScBr6", "space_group": "P-31c", "property": "spin–orbit splittings at the band edges", "method": {"name": "r²SCAN with spin–orbit coupling", "program": "dft", "known_error": "In our tests on 11 semiconductors with no atom heavier than tellurium, r²SCAN's split-off energies were typically 5% under the measured ones (in Carrier and Wei, arXiv:cond-mat/0403409), while its gaps are usually too narrow, and its spin splittings have had only one test against measurement (Sakano et al., arXiv:1205.3005)."}, "notes": ["The bands, and so the gap, were made self-consistent with spin–orbit coupling, with no atom moved.", "The crystal has an inversion, which with time reversal keeps every level twofold, so no band's spins are split.", "Coordinates of k are in the reciprocal axes of the conventional cell.", "The remaining notes are on the crystal's structure and ground state.", "The gap of a halide in r²SCAN+rVV10 is typically 25 to 35% too narrow, by our tests."], "structure": {"cell": {"a": 7.444, "c": 13.162}, "sites": [["K", "2b", 0, 0, 0], ["Sr", "2c", "1/3", "2/3", 0.25], ["Sc", "2d", "2/3", "1/3", 0.25], ["Br", "12i", 0.0381, 0.3839, 0.6315]], "relaxed_in": "r²SCAN+rVV10", "starting_structure": "a calculated one from the Alexandria database"}, "values": {"r²SCAN_gap_without_the_coupling_eV": 3.76, "r²SCAN_gap_with_the_coupling_eV": 3.66, "valence_top_at": "Γ", "conduction_bottom_at": "near k = (0.46, 0.08, 0.5)", "valence_spin_splitting_meV": 0, "valence_spin_splitting_coefficient_α_eV_Å": 0, "conduction_spin_splitting_meV": 0, "conduction_spin_splitting_coefficient_α_eV_Å": 0}, "ground_state": {"method": "r²SCAN+rVV10", "program": "dft", "energy_above_hull_meV_per_atom": 36, "magnetic_order": "none"}, "notes_on_the_results": {"notes": ["Without the coupling, neither edge is a threefold level that lies clear of the other bands, so no split-off energy is given."]}, "run_times": {"this_property": ["r²SCAN single point, 2 runs (18 atoms): 12 s (18 k-points) and 17 s (75 k-points) on 4 vCPUs.", "r²SCAN single point with band energies (18 atoms, 18 k-points, bands at 25 k-points): 7 s on 16 vCPUs (AMD EPYC).", "r²SCAN single point with band energies (18 atoms, 18 k-points, bands at 11 k-points): 18 s on 4 vCPUs (Intel Xeon).", "r²SCAN+SOC single point with band energies (18 atoms, 18 k-points, with a search for the band edges over many further k-points): 11 s on 16 vCPUs (AMD EPYC).", "Together these used 7.9 vCPU-minutes."]}}